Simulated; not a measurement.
{"formula": "SrY(BO3)2", "space_group": "R-3", "property": "relaxed structure and formation energy", "method": {"name": "r²SCAN", "program": "dft", "known_error": "On oxides and halides in our tests, it missed measured formation enthalpies by 0.07 eV per atom and volumes by 1% on average. Its competing phases and elements may have used any of our builds. Put on one zero, their energies agreed within 0.13 meV per atom in nine of ten, but about one magnetic run in fifty ended in another state."}, "notes": ["A learned potential took the relaxation's first steps, and DFT finished it. No distortion of lower symmetry was looked for, except any that an order of spins or orbitals brings, so the crystal may be unstable against one.", "The hull is built from a list of measured and predicted phases of these elements, in the same method. Most of those were relaxed by a learned potential and then loosely by DFT, which in a few left the potential's cell as it was.", "In our tests the cohesive energies of 22 transition metals missed by 0.4 eV per atom on average, and a compound carries its elements' errors in proportion.", "The states at the Fermi level are averaged over about 0.1 eV.", "Our list of phases has no other structure of this formula, so none was compared.", "r²SCAN can give a metal moments that are too large, or that the real one lacks, and can choose the wrong order."], "caution": "Some of these results are doubtful; see the notes after them.", "structure": {"cell": {"a": 5.124, "c": 17.568}, "sites": [["Sr", "3a", 0, 0, 0], ["Y", "3b", 0, 0, 0.5], ["B", "6c", 0, 0, 0.244], ["O", "18f", 0.0295, 0.2804, 0.2445]], "relaxed_in": "r²SCAN", "before_relaxation": {"source": "a calculated one from the Alexandria database", "space_group": "R-3", "cell": {"a": 5.168, "c": 17.804}, "sites": [["Sr", "3a", 0, 0, 0], ["Y", "3b", 0, 0, 0.5], ["B", "6c", 0, 0, 0.2438], ["O", "18f", 0.0296, 0.2802, 0.2444]]}}, "values": {"formation_energy_eV_per_atom": -2.937, "energy_above_hull_meV_per_atom": 117, "cohesive_energy_eV_per_atom": 6.47, "band_gap_eV": 0.0, "states_at_fermi_level_per_eV_per_atom": 0.56, "unenhanced_sommerfeld_coefficient_mJ_per_K2_per_mol_of_atoms": 1.31, "density_g_per_cm3": 3.67, "volume_Å3_per_atom": 13.32, "magnetic_order": "ferromagnetic", "kind_of_order_is_decided_in_this_method": false, "net_moment_μB_per_formula_unit": 1.0, "dimensions_of_bonding": 3, "is_polar": false, "nearest_neighbours_Å": {"B–O": 1.37, "Y–O": 2.26, "Sr–O": 2.54}, "neighbours": {"Sr": "6 O at 2.54 Å [SrO₆ octahedron, angles 86 to 94°]", "Y": "6 O at 2.26 Å [YO₆ octahedron]", "B": "3 O at 1.37 Å", "O": "1 B at 1.37 Å, 1 Y at 2.26 Å and 1 Sr at 2.54 Å"}, "lowest_mixture_of_other_formulas": [{"formula": "YBO3", "space_group": "Cmcm", "share_of_atoms": 0.5, "formation_energy_eV_per_atom": -3.377, "structure_is_from": "the Materials Project"}, {"formula": "Sr3(BO3)2", "space_group": "R-3c", "share_of_atoms": 0.275, "formation_energy_eV_per_atom": -3.097, "structure_is_from": "the Materials Project"}, {"formula": "SrB2O4", "space_group": "P2_1/c", "share_of_atoms": 0.175, "formation_energy_eV_per_atom": -2.923, "structure_is_by_analogy": true}, {"formula": "O2", "space_group": "C2/m", "share_of_atoms": 0.05, "formation_energy_eV_per_atom": -0.028, "structure_is_from": "the Materials Project"}], "energy_above_that_mixture_meV_per_atom": 117}, "notes_on_the_results": {"notes": ["Through its 6 O, Sr shares corners with 6 Y and 6 B. Through its 6 O, Y shares corners with 6 Sr and 6 B. Through its 3 O, B shares corners with 3 Sr and 3 Y.", "The formation energy is relative to fcc Sr (ferromagnetic in r²SCAN, unlike the real metal; the moments lower that metal by about 8 meV per Sr atom), hcp Y (ferromagnetic in r²SCAN, unlike the real metal; the moments lower that metal by about 40 meV per Y atom), α-rhombohedral B and O₂ molecules.", "The SrB₂O₄ in the mixture lies 7 meV per atom below a measured form, which is in space group Pbcn (COD 2004652).", "The magnetic order is undecided, since a rougher run with opposed spins, which are slight within the atomic spheres, ended near or below parallel spins and wasn't followed up.", "The crystal's carriers and moments are those of holes in its anions' p bands. A functional without exact exchange spreads such holes too far, and so can a hybrid on the same symmetric structure. A real crystal would probably trap them, on single anions or in bonds between two, and not be a magnetic metal."]}, "run_times": {"relaxation_and_ground_state": ["The learned potential PET-MAD, first guess at the structure, which DFT may not use (10 atoms): 16 s on 4 vCPUs (AMD EPYC).", "r²SCAN single point, 6 runs (10 atoms): from 6 s (81 k-points, spin-polarised) to 14 s (245 k-points, spin-polarised, light settings) on 4 vCPUs (AMD EPYC), summing to 61 s.", "r²SCAN single point, 6 runs: from 6 s (10 atoms, 700 k-points) to 14 s (10 atoms, 245 k-points, spin-polarised, light settings) on 16 vCPUs (AMD EPYC), summing to 53 s.", "r²SCAN relaxation (10 atoms, 320 k-points, spin-polarised, 5 steps): 12 s on 16 vCPUs (AMD EPYC).", "r²SCAN single point with band energies, 2 runs (10 atoms, 700 k-points, spin-polarised): 8 s (bands at 12 k-points) and 22 s (bands at 350 k-points) on 16 vCPUs (AMD EPYC).", "Together these used 30 vCPU-minutes."]}}